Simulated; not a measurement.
{"property": "energy of a planar fault in a random alloy", "host": "InP", "host_structure": "zinc-blende", "alloy": "In(1−x)Ga(x)P at x = 0.5", "fault": "intrinsic stacking fault on (1 1 1)", "series": ["The intrinsic stacking fault on (1 1 1) in zinc-blende In(1−x)Ga(x)P"], "definition": "The energy is the excess over the same cell before it slips, for each unit of area. It's the mean over six planes, each slipped in turn in its three directions, with no atoms changing places, and so with no segregation. The alloy is taken as random, in the host's structure, and needn't be stable so.", "method": "r²SCAN, with plane waves and PAW, in a leaning periodic cell of 144 atoms with no vacuum, and one fault in its 20 Å. The cell is a special quasirandom one of our own making, with as many guests in each plane, annealed so that their pairs, and the changes in those on slipping, are near a random alloy's. Its volume and atoms were relaxed. After each slip the atoms and the cell's height relaxed again. The plane waves faded out smoothly about a cutoff of 360 eV, with Gaussian smearing of 0.02 eV, and energies are taken to zero width. It was relaxed on 2×2×1 k-points, and its energy is on 3×3×1. The DFT code's search for lower electronic states ran on each final structure, and included magnetic ones. HSE06 and PBEsol repeated every slip as single points on r²SCAN's structures, at 300 and 300 eV. The structures were scaled by 0.995 for PBEsol, which brings the pure host to that functional's own volume. HSE06 took the coarser mesh, and its energies add r²SCAN's change from that to the finer one. There is no spin–orbit coupling, and no vibration or temperature. r²SCAN took 3 such cells, from different seeds, and the energy is their mean. The other methods took the first alone, and add r²SCAN's change from that to the mean. The details below are the first's.", "known_errors": "The changes from the pure host missed their check against six measured alloys, of Cu, Ag, Ni and Ge. All fell, as measured, but five fell too far, and the median error was 91% (19 mJ/m²). In Cu that can take the energy below zero, where the measured ones stay positive. The one semiconductor was GeSi, whose measured change is within its own error. Real alloys needn't be random. Denser k-meshes moved three metallic alloys' energies by about 2 mJ/m² or less, which is up to a third of a small one. Six pure metals in this short cell were within 3 mJ/m² of their own records, which is 16% for Ag. Dilute cells from different seeds can be alike, and then understate the error.", "fault_energy_mJ_per_m2": {"r2SCAN": 27.3, "HSE06": 22.9, "PBEsol": 22.5}, "agreement": "The methods agree on the sign. They span 4.8, or 20% of their mean size.", "by_cell_r2SCAN_mJ_per_m2": [27.3, 26.9, 27.7], "by_slip_mJ_per_m2": {"r2SCAN": [20.0, 23.9, 28.6, 25.2, 29.4, 29.2, 24.9, 27.2, 23.4, 22.7, 24.5, 33.4, 26.8, 33.6, 30.4, 26.2, 22.0, 40.0], "HSE06": [16.3, 19.8, 24.3, 21.1, 24.5, 24.8, 20.6, 22.9, 19.5, 18.6, 20.3, 28.4, 22.3, 28.6, 25.8, 22.0, 18.1, 34.6], "PBEsol": [15.9, 19.5, 23.8, 20.6, 24.1, 24.2, 20.1, 22.3, 19.0, 18.1, 20.0, 28.1, 22.0, 27.9, 25.3, 21.4, 17.8, 34.2]}, "standard_deviation_of_single_slips_r2SCAN_mJ_per_m2": 4.9, "at_the_fault_r2SCAN": {"on_the_coarser_mesh_mJ_per_m2": 27.3, "expansion_along_the_normal_ang": 0.024, "bonds_across_a_plane": {"Ga–P": {"count": 18.0, "mean_ang": 2.386}, "In–P": {"count": 18.0, "mean_ang": 2.541}}}, "before_the_slip_r2SCAN": {"a_ang": 5.678, "a_over_the_host's": 0.9612, "bonds_in_the_cell": {"Ga–P": {"count": 144.0, "mean_ang": 2.386}, "In–P": {"count": 144.0, "mean_ang": 2.537}}, "mean_bader_charges_e": {"Ga": 0.93, "In": 0.97, "P": -0.95}, "cell_ang": [[12.044, -6.954, 0.0], [0.0, 13.908, 0.0], [0.0, 0.0, 19.668]], "atoms_ang": ["Ga 2.120 1.179 0.380", "Ga 4.041 4.626 0.451", "Ga 6.009 1.159 0.403", "Ga 7.935 4.615 0.434", "In 9.944 1.208 0.471", "In 0.002 11.581 0.416", "In 2.051 8.097 0.465", "Ga 4.100 -2.299 0.362", "Ga 6.004 8.050 0.417", "In 7.971 -2.319 0.375", "In 10.018 -5.810 0.353", "In 0.042 4.622 0.402", "P 2.049 1.194 2.741", "P 3.956 4.781 2.846", "P 6.157 1.100 2.794", "P 7.869 4.538 2.824", "P 9.990 1.176 3.023", "P -0.023 11.420 2.948", "P 1.863 8.105 2.991", "P 4.211 -2.279 2.735", "P 6.038 7.982 2.790", "P 8.110 -2.208 2.933", "P 10.048 -5.818 2.863", "P 0.005 4.812 2.947", "In 4.108 2.359 3.641", "Ga 5.974 5.766 3.669", "Ga 8.007 2.312 3.682", "In 9.943 5.711 3.717", "Ga -0.085 9.213 3.779", "In 2.070 -1.191 3.604", "In 4.028 9.252 3.649", "Ga 6.110 -1.134 3.608", "In 8.015 -4.628 3.728", "Ga 10.067 -1.095 3.758", "In 0.015 2.391 3.687", "Ga 1.999 5.874 3.727", "P 4.141 2.414 6.177", "P 5.990 5.812 6.117", "P 7.983 2.421 6.069", "P 9.856 5.708 6.249", "P -0.172 9.228 6.158", "P 2.004 -1.157 6.132", "P 4.057 9.172 6.169", "P 6.055 -1.193 5.974", "P 8.147 -4.742 6.257", "P 10.162 -1.205 6.145", "P -0.081 2.388 6.212", "P 2.038 5.968 6.111", "In -0.094 -0.019 6.969", "In 2.024 3.577 6.952", "In 4.074 0.010 6.995", "Ga 6.075 3.542 6.934", "In 8.062 0.016 6.933", "Ga 9.930 3.451 6.946", "Ga 0.033 6.979 6.934", "In 1.972 10.359 6.973", "Ga 4.042 6.965 6.957", "In 6.082 -3.504 7.029", "Ga 7.946 6.903 7.005", "Ga 10.024 -3.454 6.964", "P -0.048 -0.004 9.480", "P 2.026 3.513 9.460", "P 4.136 -0.105 9.538", "P 6.122 3.373 9.322", "P 7.942 -0.092 9.487", "P 9.895 3.506 9.326", "P 0.150 7.068 9.322", "P 2.145 10.398 9.501", "P 4.043 7.089 9.372", "P 6.051 -3.497 9.573", "P 7.856 6.886 9.392", "P 9.897 -3.379 9.332", "In 2.038 1.140 10.283", "In 4.123 4.684 10.202", "Ga 6.052 1.126 10.220", "Ga 7.964 4.623 10.158", "In 10.044 1.136 10.234", "In -0.016 11.507 10.239", "Ga 2.082 8.154 10.244", "Ga 4.091 -2.375 10.286", "Ga 6.003 8.123 10.257", "Ga 7.990 -2.329 10.274", "In 9.914 -5.754 10.266", "In -0.057 4.698 10.248", "P 1.839 1.242 12.796", "P 4.128 4.721 12.723", "P 6.019 1.149 12.588", "P 7.929 4.692 12.540", "P 10.172 1.057 12.777", "P -0.042 11.443 12.759", "P 2.035 8.210 12.670", "P 4.039 -2.444 12.637", "P 6.053 8.129 12.669", "P 8.132 -2.374 12.656", "P 9.995 -5.664 12.824", "P -0.110 4.618 12.788", "In 3.996 2.333 13.568", "Ga 6.057 5.853 13.431", "In 8.073 2.326 13.497", "In 9.986 5.802 13.521", "Ga 0.029 9.227 13.541", "In 2.016 -1.189 13.526", "Ga 4.064 9.238 13.447", "In 6.054 -1.205 13.534", "Ga 7.999 -4.594 13.526", "Ga 10.003 -1.200 13.546", "Ga -0.080 2.394 13.590", "In 2.002 5.815 13.530", "P 3.921 2.234 16.105", "P 6.065 5.745 15.790", "P 8.102 2.231 16.043", "P 10.050 5.674 16.048", "P -0.065 9.323 15.923", "P 2.169 -1.082 16.041", "P 4.158 9.316 15.835", "P 6.010 -1.142 16.102", "P 8.010 -4.512 15.926", "P 9.866 -1.207 15.923", "P -0.040 2.463 15.973", "P 2.006 5.669 16.057", "In 0.044 0.046 16.796", "Ga 1.994 3.434 16.848", "Ga 4.070 0.004 16.899", "In 6.018 3.442 16.860", "Ga 7.990 -0.022 16.795", "Ga 10.008 3.432 16.809", "In -0.086 6.925 16.744", "In 2.072 10.425 16.778", "In 4.072 6.948 16.770", "Ga 6.041 -3.452 16.787", "In 8.014 6.982 16.788", "Ga 9.992 -3.434 16.713", "P 0.157 0.083 19.317", "P 2.147 3.428 19.243", "P 4.067 -0.006 19.289", "P 5.987 3.457 19.410", "P 7.899 0.061 19.164", "P 9.903 3.571 19.197", "P -0.039 7.005 19.253", "P 2.152 10.481 19.310", "P 4.117 6.856 19.318", "P 5.927 -3.605 19.193", "P 7.904 6.868 19.323", "P 10.021 -3.458 19.084"]}, "run_times": ["r²SCAN relaxation of the perfect crystal, in the DFT code (2 atoms): 7 s on 8 vCPUs (AMD EPYC).", "r²SCAN relaxation and single point of the perfect alloy, in the DFT code, 3 runs (144 atoms): 448 to 800 s each on 16 vCPUs (AMD EPYC, Intel Xeon).", "r²SCAN relaxation and single point of the alloy, slipped on one plane, in the DFT code, 54 runs (144 atoms): 314 to 3,578 s each on 16 vCPUs (AMD EPYC, Intel Xeon).", "HSE06 single points on r²SCAN's structures, in the DFT code (144 atoms): 9,267 s on 32 vCPUs (AMD EPYC 9755).", "PBEsol search for the perfect crystal's volume, in the DFT code (2 atoms): 4 s on 8 vCPUs (AMD EPYC).", "PBEsol single points on r²SCAN's structures, in the DFT code, 19 runs (144 atoms): 98 to 422 s each on 16 vCPUs (AMD EPYC, AMD EPYC 9755, Intel Xeon, Intel Xeon 6975P-C)."]}